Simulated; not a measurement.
{"formula": "Zr4AsN2S", "space_group": "P-6m2", "property": "electric field gradients and quadrupole couplings", "method": {"name": "r²SCAN", "program": "dft", "known_error": "In our tests on 74 crystals, 83 quadrupole couplings of various elements lay typically 10% from the measured ones, and within 25% four times in five, though small ones can be far off."}, "notes": ["The gradients are for atoms at rest. Vzz is the tensor's principal value of largest size. A coupling is the size of eQVzz/h, for the isotope's tabulated quadrupole moment Q (Stone, IAEA, INDC(NDS)-0833, 2021). A site's number counts its element's sites in the structure's order.", "At Zr1, Zr2, N and S, a coarser mesh of k-points may change the gradient by up to a quarter, or by 0.04 × 10²¹ V/m² where it is small."], "structure": {"cell": {"a": 3.43, "c": 12.097}, "sites": [["Zr", "2g", 0, 0, 0.3508], ["Zr", "2h", "1/3", "2/3", 0.1558], ["As", "1a", 0, 0, 0], ["N", "2i", "2/3", "1/3", 0.2538], ["S", "1d", "1/3", "2/3", 0.5]], "relaxed_in": "r²SCAN", "starting_structure": "a calculated one from the Open Quantum Materials Database"}, "values": {"sites": {"Zr1": {"Vzz_1e21_V_per_m2": 1.03, "asymmetry": 0.0, "isotope": "91Zr", "quadrupole_coupling_size_MHz": 4.39, "highest_NQR_line_MHz": 1.32}, "Zr2": {"Vzz_1e21_V_per_m2": -0.05, "asymmetry": 0.0, "isotope": "91Zr", "quadrupole_coupling_size_MHz": 0.198, "highest_NQR_line_MHz": 0.059}, "As": {"Vzz_1e21_V_per_m2": -1.86, "asymmetry": 0.0, "Vzz_axis": "along c", "isotope": "75As", "quadrupole_coupling_size_MHz": 14.0, "highest_NQR_line_MHz": 6.98}, "N": {"Vzz_1e21_V_per_m2": -0.06, "asymmetry": 0.0, "isotope": "14N", "quadrupole_coupling_size_MHz": 0.031, "highest_NQR_line_MHz": 0.023}, "S": {"Vzz_1e21_V_per_m2": 2.96, "asymmetry": 0.0, "isotope": "33S", "quadrupole_coupling_size_MHz": 4.97, "highest_NQR_line_MHz": 2.49}}}, "ground_state": {"method": "r²SCAN", "program": "dft", "energy_above_hull_meV_per_atom": 98, "magnetic_order": "none"}, "notes_on_the_results": {"notes": ["By Löwdin's projections, As's p orbital along the axis of Vzz holds 1.33 electrons, and the two across it 1.27 each on average. These counts move charge from anions to cations, so they compare only between sites with like neighbours, and to about 0.03 electron. In our tests an imbalance of under 0.2 electron followed the gradient poorly."]}, "run_times": {"this_property": ["r²SCAN single point with electric field gradients (8 atoms, 4,032 k-points): 18 s on 16 vCPUs (Intel Xeon).", "r²SCAN single point with electric field gradients (8 atoms, 2,166 k-points): 22 s on 4 vCPUs (AMD EPYC).", "r²SCAN single point (8 atoms, 900 k-points): 26 s on 4 vCPUs (AMD EPYC).", "Together these used 8.0 vCPU-minutes."]}}